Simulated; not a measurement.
{"formula": "Al2(CN2)3", "space_group": "R-3c", "property": "Bader charges", "method": {"name": "r²SCAN, with Bader's analysis of the density", "program": "our DFT code", "known_error": "In our tests on over 100 crystals, our DFT code's and VASP's mean charges of an element differed by 0.01 e in the median, and by about 0.3 e at most, in perchlorates, where our DFT code's match a calculation with all the electrons."}, "notes": ["A Bader charge is not an oxidation state: in a salt it's usually smaller, and in an alloy it also counts how the atoms share the space.", "Our own script averages the atoms' charges, and gives any maximum of the density on a bond between two like atoms of a non-metal or metalloid to those atoms.", "The remaining notes are on the crystal's structure and ground state.", "The gap in r²SCAN is typically 20 to 30% too narrow, by our tests."], "values": {"mean_charges_e": {"Al": 2.56, "C": 1.85, "N": -1.78}, "mean_basin_volumes_Å3": {"Al": 3.5, "C": 5.6, "N": 15.5}}, "structure": {"cell": {"a": 5.429, "c": 27.472}, "sites": [["Al", "12c", 0, 0, 0.1652], ["C", "18e", 0.3137, 0, 0.25], ["N", "36f", 0.001, 0.3874, 0.54]], "relaxed_in": "r²SCAN", "starting_structure": "a calculated one from the Alexandria database"}, "ground_state": {"method": "r²SCAN", "program": "our DFT code", "energy_above_hull_meV_per_atom": 70, "magnetic_order": "none"}, "run_times": {"this_property": ["Our DFT code, r²SCAN single point with Bader charges (22 atoms, 196 k-points): 19 s on 4 vCPUs (AMD EPYC)."]}}